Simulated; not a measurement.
{"formula": "Ta4SeS", "space_group": "P4mm", "property": "optical response and colour of a metal", "method": {"name": "r²SCAN+rVV10", "program": "dft", "known_error": "In our tests on 21 metals, its reflectance near 633 nm missed the measured one by 4 percentage points in the median, but by 19 to 28 in copper, TiN and AuAl₂, and in an earlier test by 38 in VN."}, "notes": ["The spectrum is that of independent particles, without local fields or spin–orbit coupling. The free electrons' damping isn't calculated, but taken as 0.1 eV. The transitions between bands are smeared by 0.1 eV, and their lifetimes, which would smooth peaks and dips, are left out.", "A reflectance is a flat surface's at normal incidence, and the colour is that of its mirror reflection in daylight. They and ε are means over polarisations. The film is free-standing and has that mean ε, and the sunlight is AM1.5G. The sphere is far smaller than the wavelength, and a value for a range is a mean over photon energy.", "Local fields would change ε most for light polarised perpendicular to its layers.", "The lowest plasmon is taken as the first energy at which ε₁ rises through zero with an ε₂ under 2, or under 5 if that zero is sharp. The strongest peak of energy loss can lie far higher. Over 8 eV ε₁ often grazes zero, so the plasmon can be many eV wide, and another zero could have counted. Its energy hasn't been tested against measurement."], "structure": {"cell": {"a": 3.339, "c": 9.618}, "sites": [["Ta", "1a", 0, 0, 0], ["Ta", "1a", 0, 0, 0.3354], ["Ta", "1b", 0.5, 0.5, 0.1592], ["Ta", "1b", 0.5, 0.5, 0.8293], ["Se", "1a", 0, 0, 0.7019], ["S", "1b", 0.5, 0.5, 0.4342]], "relaxed_in": "r²SCAN+rVV10", "starting_structure": "a calculated one from the Materials Project"}, "values": {"unscreened_plasma_energy_of_free_electrons_eV": 2.68, "least_unscreened_plasma_energy_over_polarisations_eV": 2.03, "polarisation_of_plasmon_and_onset": "across c", "lowest_plasmon_eV": 22.22, "interband_onset_eV": null, "reflectance_percent": {"450 nm": 44, "550 nm": 46, "633 nm": 56, "650 nm": 58}, "permittivity_at_633_nm": {"ε1": -3.7, "ε2": 16}, "interband_ε2": {"0.5 eV": 82, "0.75 eV": 51, "1 eV": 39, "1.25 eV": 41, "1.5 eV": 29, "2 eV": 15, "3 eV": 13, "5 eV": 9.6}, "plasmonic_quality_−ε1/ε2_at_633_nm": 0.23, "colour_CIELAB": {"L*": 75, "a*": 5, "b*": 5, "C*": 7}, "sunlight_absorbed_by_an_opaque_piece_percent": 43, "daylight_through_a_10_nm_film_percent": 31, "width_of_hyperbolic_range_eV": 0.0, "absorption_of_a_small_sphere_in_water_um2_per_um3": {"400 to 700 nm": 16, "700 to 1350 nm": 4.3}, "mean_interband_ε2_from_800_to_2500_nm": 45}, "ground_state": {"method": "r²SCAN+rVV10", "program": "dft", "energy_above_hull_meV_per_atom": 30, "magnetic_order": "none"}, "notes_on_the_results": {"notes": ["The free electrons' plasma energy is 2.68 eV (2.9 across c and 2.0 along c). The plasmon is given for light polarised across c, where the crystal conducts best. That polarisation's ε₁ first rises through zero at 1.00 eV, but with an ε₂ of 45 that is too damped to count as a plasmon. The lowest zero that is sharp, or has little loss, is the plasmon at 22.22 eV.", "Up to 8 eV, the mean ε₂ of the transitions between bands has a local peak of 13 at 5.6 eV. For light polarised across c, the ε₂ of the transitions between bands is already over 1 at 0.3 eV, the lowest energy that is looked at, so no onset is given. A clear window, in which it stays under 1 just above the plasmon, is looked for only where the plasmon lies under 5 eV.", "At 633 nm, by axis, ε is −7.2 + 16i across c and 3.4 + 17i along c. Depending on the polarisation, it reflects 61% across c and 47% along c, a contrast of 13 points by the unrounded values.", "Between 0.5 and 5 eV, a small sphere of it in water absorbs with its most prominent peak at 4.92 eV, where its cross-section for each volume is 45 μm² per μm³ and ε is −0.06 + 9.8i for the polarisation that absorbs most. The sphere's plasmon needs ε₁ near −3.5 and a small ε₂.", "From 1.14 eV to 2.25 eV, ε₁ is negative for one polarisation and positive for another, and that is the widest of several such stretches. But to count as hyperbolic it has to be larger in size than ε₂ in both, and no such range is 0.05 eV wide. Within that stretch it comes nearest at 1.48 eV, where ε is −11 + 32i across c and 6.6 + 24i along c."]}, "run_times": {"this_property": ["r²SCAN+rVV10 single point with independent-particle optics (6 atoms, 588 k-points, 147-point k-mesh for the optics, 91 bands, k·p interpolation between the k-points): 78 s on 4 vCPUs (Intel Xeon)."]}}